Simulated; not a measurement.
{"formula": "SrPd5Si3", "space_group": "Cmcm", "property": "electric field gradients and quadrupole couplings", "method": {"name": "r²SCAN", "program": "our DFT code", "known_error": "In our tests on 74 crystals, 83 quadrupole couplings of various elements lay typically 10% from the measured ones, and within 25% four times in five, though small ones can be far off."}, "notes": ["The gradients are for atoms at rest. Vzz is the tensor's principal value of largest size. A coupling is the size of eQVzz/h, for the isotope's tabulated quadrupole moment Q (Stone, IAEA, INDC(NDS)-0833, 2021). A site's number counts its element's sites in the structure's order."], "caution": "Some of these results are doubtful; see the notes after them.", "structure": {"cell": {"a": 3.935, "b": 12.506, "c": 12.678}, "sites": [["Sr", "4c", 0, 0.157, 0.25], ["Pd", "4a", 0, 0, 0], ["Pd", "8f", 0, 0.2041, 0.5716], ["Pd", "8f", 0, 0.4463, 0.1447], ["Si", "4c", 0, 0.8877, 0.25], ["Si", "8f", 0, 0.3855, 0.5356]], "relaxed_in": "r²SCAN", "starting_structure": "a calculated one from the Alexandria database"}, "values": {"sites": {"Sr": {"Vzz_1e21_V_per_m2": -0.92, "asymmetry": 0.73, "isotope": "87Sr", "quadrupole_coupling_size_MHz": 6.75, "highest_NQR_line_MHz": 1.08}, "Pd1": {"Vzz_1e21_V_per_m2": 6.78, "asymmetry": 0.86, "Vzz_axis": "at 59° to its shortest bond (to Si)", "isotope": "105Pd", "quadrupole_coupling_size_MHz": 108, "highest_NQR_line_MHz": 29.3}, "Pd2": {"Vzz_1e21_V_per_m2": -3.88, "asymmetry": 0.09, "Vzz_axis": "at 16° to its shortest bond (to Si)", "isotope": "105Pd", "quadrupole_coupling_size_MHz": 61.9, "highest_NQR_line_MHz": 18.5}, "Pd3": {"Vzz_1e21_V_per_m2": -7.4, "asymmetry": 0.77, "Vzz_axis": "along c (towards a neighbouring Pd)", "isotope": "105Pd", "quadrupole_coupling_size_MHz": 118, "highest_NQR_line_MHz": 32.4}, "Si1": {"Vzz_1e21_V_per_m2": 2.06, "asymmetry": 0.86}, "Si2": {"Vzz_1e21_V_per_m2": -2.31, "asymmetry": 0.05}}}, "ground_state": {"method": "r²SCAN", "program": "our DFT code", "energy_above_hull_meV_per_atom": 14, "magnetic_order": "none"}, "notes_on_the_results": {"notes": ["By Löwdin's projections, Pd1's d orbitals hold 9.29 electrons, and dxy + dx²−y² − (dxz + dyz)/2 − dz² is −0.07, with z along the axis of Vzz; Pd2's d orbitals hold 9.28 electrons, and dxy + dx²−y² − (dxz + dyz)/2 − dz² is +0.10, with z along the axis of Vzz; Pd3's d orbitals hold 9.26 electrons, and dxy + dx²−y² − (dxz + dyz)/2 − dz² is +0.06, with z along the axis of Vzz. These counts move charge from anions to cations, so they compare only between sites with like neighbours, and to about 0.03 electron. A positive imbalance makes Vzz more positive, but uneven p orbitals, which aren't counted, often outweigh it.", "The gradient at Pd1, Pd2 and Pd3 is what is left of large parts that cancel. In our repeats of gradients over 0.3 × 10²¹ V/m² that passed our other checks, our DFT code's and VASP's sizes differed by over a quarter at 3 of 36 sites of Pd and 12 of 55 of Pt.", "At Sr, Si1 and Si2, a coarser mesh of k-points may change the gradient by up to a quarter, or by 0.04 × 10²¹ V/m² where it is small.", "Where the asymmetry is near 1, Vzz's sign and axis say little."]}, "run_times": {"this_property": ["Our DFT code, r²SCAN single point with electric field gradients, 2 runs (18 atoms): 15 s (324 k-points) and 28 s (640 k-points) on 16 vCPUs (AMD EPYC).", "Our DFT code, r²SCAN single point (18 atoms, 324 k-points): 34 s on 16 vCPUs (Intel Xeon).", "Together these used 21 vCPU-minutes."]}}